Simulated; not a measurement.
{"formula": "CoMnSeO6", "space_group": "C2/c", "property": "band gap and magnetic moments under pressure", "method": {"name": "r²SCAN+U (U = 2.3 eV on Co and 1.7 eV on Mn), from cells of slightly less and more volume with the shape and atoms relaxed, at 0 K", "program": "dft", "known_error": "In our tests of r²SCAN on nine mostly stiff crystals without moments, the gap's dE/d ln V was on average 1.0 eV from the measured one and its dE/dP 7 meV per GPa, though a soft crystal's error per GPa can be many times that, and those tests say nothing of a magnet's slopes."}, "notes": ["The remaining notes are on the crystal's structure and ground state.", "In our tests on oxides, the gap in r²SCAN with a U missed measured ones by 0.5 eV on average, and was about as often too wide as too narrow.", "r²SCAN+U can choose the wrong magnetic order, or give one to a crystal that really has none.", "With a U, an order of the d orbitals can distort a crystal far more than it really does."], "structure": {"cell": {"a": 4.844, "b": 8.116, "c": 8.757, "beta": 94.13}, "sites": [["Co", "4e", 0, 0.3319, 0.25], ["Mn", "4a", 0, 0, 0], ["Se", "4e", 0, 0.6627, 0.25], ["O", "8f", 0.1305, 0.4946, 0.6365], ["O", "8f", 0.158, 0.1806, 0.635], ["O", "8f", 0.1752, 0.1741, 0.1314]], "relaxed_in": "r²SCAN+U (U = 2.3 eV on Co and 1.7 eV on Mn)", "starting_structure": "a calculated one from the Alexandria database"}, "values": {"gap_slope_with_pressure_meV_per_GPa": 26.4, "gap_slope_with_log_volume_eV": -4.48, "least_direct_gap_slope_with_log_volume_eV": -3.16, "log_moment_slope_with_log_volume": 0.73, "hydrostatic_bulk_modulus_GPa": 170}, "ground_state": {"method": "r²SCAN+U", "program": "dft", "energy_above_hull_meV_per_atom": 119, "band_gap_eV": 0.31, "magnetic_order": "ferromagnetic", "kind_of_order_is_decided_in_this_method": false}, "notes_on_the_results": {"notes": ["With 1% less and more volume (steps of 0.01 in ln V), and the shape and atoms relaxed, in the same magnetic order, the pressure changes by +1.75 and −1.65 GPa, which is a bulk modulus of 170 GPa. Each 1% of volume changes a by 0.28%, b by 0.19% and c by 0.55%, and the angles too.", "The r²SCAN+U gap changes by +45 meV when squeezed and by −45 meV when stretched, so dE/d ln V is −4.48 eV and dE/dP is 26.4 meV per GPa.", "The least direct gap changes by +31 meV when squeezed and by −32 meV when stretched, so its dE/d ln V is −3.16 eV and its dE/dP is 18.6 meV per GPa.", "The integral of the spin density's size, which is 0.50 μB per atom, changes by −0.70% when squeezed and by +0.76% when stretched, so d ln m/d ln V is 0.73. The net moment doesn't change.", "The remaining notes are on the crystal's structure and ground state.", "The crystal's relaxation began in space group P-31c with 18 atoms in the primitive cell, and didn't keep that symmetry.", "The gap depends on the magnetic order: on the k-points of the final runs in r²SCAN+U, an order with opposed spins at +15.1 meV per Mn has a gap about 0.5 eV wider than the given order's."]}, "run_times": {"this_property": ["r²SCAN+U relaxation in a fixed cell, 7 runs (18 atoms, 256 k-points, spin-polarised): from 30 s (1 step) to 90 s (6 steps) on 16 vCPUs, summing to 6.8 min.", "r²SCAN+U single point with band energies, 3 runs (18 atoms, 256 k-points, bands at 57 k-points, spin-polarised): 15 to 27 s each on 16 vCPUs (AMD EPYC), summing to 67 s.", "Together these used 2.1 vCPU-hours."]}}